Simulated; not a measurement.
{"formula": "Ni2ZrSnO6", "space_group": "R3", "property": "band gap", "method": {"name": "HSE06, without phonons or spin–orbit coupling, but for the values that name the coupling", "program": "dft", "known_error": "In our tests on 44 magnetic insulators of 3d metals, HSE06 missed the measured gap, mostly an edge of absorption, by 0.7 eV on average, and was usually too wide."}, "notes": ["The least direct gap is taken within one spin.", "HSE06's band edges were sought on its k-mesh, at points where the ground state's bands lie at or near their edges, and where its own levels pointed to a narrower gap. So a place that symmetry doesn't fix is usually taken from those bands, and is only rough.", "Excitations within a partly filled d shell can absorb light far below this gap.", "That is with the moments along c, and is only an estimate, since a magnet's band edges may be other states in the two methods.", "Coordinates of k are in the reciprocal axes of the conventional cell.", "The remaining notes are on the crystal's structure and ground state.", "r²SCAN+U can choose the wrong magnetic order, or give one to a crystal that really has none."], "structure": {"cell": {"a": 5.228, "c": 14.203}, "sites": [["Ni", "3a", 0, 0, 0], ["Ni", "3a", 0, 0, 0.4963], ["Zr", "3a", 0, 0, 0.2043], ["Sn", "3a", 0, 0, 0.7007], ["O", "9b", 0.0014, 0.6995, 0.6005], ["O", "9b", 0.0303, 0.3604, 0.7653]], "relaxed_in": "r²SCAN+U (U = 2.4 eV on Ni)", "starting_structure": "a calculated one from the Alexandria database"}, "values": {"band_gap_eV": 4.65, "gap_type": "between opposite spins", "valence_top_at": "near k = (0.38, 0.17, 0.62)", "conduction_bottom_at": "Γ", "least_direct_gap_eV": 4.74, "least_direct_gap_at": "Γ", "band_gap_with_spin_orbit_eV": 4.65, "sizes_of_the_largest_moments_within_atomic_spheres_μB": {"Ni": 1.7}}, "ground_state": {"method": "r²SCAN+U", "program": "dft", "energy_above_hull_meV_per_atom": 51, "band_gap_eV": 3.69, "band_gap_with_spin_orbit_eV": 3.69, "magnetic_order": "ferrimagnetic"}, "notes_on_the_results": {"notes": ["The valence top is in the spin of the positive moments, and the conduction bottom in the other.", "Spin–orbit coupling doesn't change the gap in r²SCAN+U on this structure, and so is taken not to change HSE06's.", "The remaining notes are on the crystal's structure and ground state.", "Its opposed Ni moments are equal, as in an antiferromagnet, and it counts as ferrimagnetic only because no symmetry relates their sites."]}, "run_times": {"this_property": ["HSE06 single point with band energies (10 atoms, 4×4×4 k-mesh, bands at 2 k-points, spin-polarised): 42 s on 16 vCPUs (AMD EPYC)."]}}